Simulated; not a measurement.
{"formula": "NaAgPbF6", "space_group": "P4_2nm", "property": "effective masses", "method": {"name": "r²SCAN without spin–orbit coupling or phonons, as the bare bands' conductivity masses, averaged over each edge's carriers at 300 K", "program": "The DFT code and BoltzTraP2 26.3.1"}, "notes": ["A carrier's mass is the harmonic mean over directions.", "The distance to the next band is the least at one k-point, among the states within 0.1 eV of the edge.", "Spin–orbit coupling on its heavy atoms can change the masses markedly.", "Values are capped at 50 mₑ. A heavier mass is only rough, and the interpolation's noise can make it far too light.", "Coordinates of k are in the reciprocal axes of the conventional cell.", "The remaining notes are on the crystal's structure and ground state.", "r²SCAN puts Cu's and Ag's filled d levels too high, so such a compound's gap is typically 1 to 2 eV too narrow, and can close."], "caution": "Some of these results are doubtful; see the notes after them.", "values": {"electron_mass_mₑ": 0.74, "electron_masses_by_direction_mₑ": {"in the ab plane": 0.75, "along c": 0.7}, "electron_density_of_states_mass_mₑ": 0.72, "effective_density_of_conduction_states_at_300_K_per_cm3": 1.5e+19, "conduction_bottom_at": "Γ", "distance_to_the_next_conduction_band_eV": 0.65, "hole_mass_mₑ": 3.7, "hole_masses_by_direction_mₑ": {"in the ab plane": 2.5, "along c": "over 50"}, "hole_density_of_states_mass_mₑ": 19, "effective_density_of_valence_states_at_300_K_per_cm3": 2.1e+21, "valence_top_at": "near k = (0.49, 0.03, 0.5)", "distance_to_the_next_valence_band_eV": 0.0}, "structure": {"cell": {"a": 5.215, "c": 10.57}, "sites": [["Na", "2a", 0, 0, 0], ["Ag", "2a", 0, 0, 0.3304], ["Pb", "2a", 0, 0, 0.6643], ["F", "4c", 0.1836, 0.1836, 0.8156], ["F", "4c", 0.1945, 0.1945, 0.5208], ["F", "4c", 0.2171, 0.2171, 0.1584]], "relaxed_in": "r²SCAN", "starting_structure": "a calculated one from the Alexandria database"}, "ground_state": {"method": "r²SCAN", "program": "dft", "energy_above_hull_meV_per_atom": 20, "magnetic_order": "none"}, "notes_on_the_results": {"notes": ["Holes, whose edge lies at a point near k = (0.49, 0.03, 0.5): 2.50 mₑ in the ab plane and 320 along c, with a harmonic mean of 3.73. Their density-of-states mass, with all bands and valleys, is 18.9 mₑ. At the edge's own wavevector, the next band lies 0.01 eV lower. Among the states within 0.1 eV of the edge, that vertical distance falls to zero.", "HSE06 puts the valence top at X, so the holes' masses may differ from these.", "The gap of these bands, 0.80 eV, is well under HSE06's with spin–orbit coupling, 2.00, so their edges may be other states than the real ones, or have other shapes."], "on_the_method": {"known_error": "We have no test on bands as narrow as its holes', whose masses depend strongly on the functional, and whose real carriers often hop as small polarons."}}, "run_times": {"this_property": ["r²SCAN single point with band energies, 2 runs (18 atoms, 72 k-points): 8 s (bands at 1 k-point) and 24 s (bands at 30 k-points) on 4 vCPUs (AMD EPYC).", "r²SCAN single point with band energies, 5 runs (18 atoms, 72 k-points): from 13 s (bands at 168 k-points) to 64 s (bands at 320 k-points) on 16 vCPUs, summing to 3.1 min.", "BoltzTraP2, band interpolation and Boltzmann transport (18 atoms, 6 bands, 576 irreducible k-points): 11 s on 4 vCPUs (Intel Xeon).", "Together these used 53 vCPU-minutes."]}}